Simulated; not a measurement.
{"material": "CuAu(101) on TaB(111) (CrB structure)", "family": "metal films on borides", "design": {"metal": "CuAu(101)", "substrate": "TaB(111)"}, "interface": "CuAu(101) on TaB(111) (CrB structure)", "metal_structure": "L1₀", "model": "A clean film on a clean face, at 0 K. It is strained to a common cell with at least six of its atoms to a layer, and never to a smaller one or a multiple of that, even where the two lattices match, so it usually meets the face at many different sites. The work of adhesion is the work to part them, or twice the metal's surface energy if that is less. The contact angle follows from it by the Young–Dupré equation.", "method": "r²SCAN+rVV10 with PAW at 450 eV, in the DFT code. The learned potential PET-MAD searched for the face's reconstruction and the film's placing, and DFT relaxed the lowest that it found, with the ceramic's lower half held and the film's outer layers rigid. There is no dipole correction. Each material's crystal and surface energy, and an insulator's band edges, were calculated once beforehand, and aren't among this design's timed runs.", "check_against_measurements": {"summary": "The work of adhesion was compared with published wetting, mostly read at second hand (Samsonov 1973, Passerone 2006 and 2007, and others). Nearly all is of liquid drops, whose works were divided by 0.78, the median ratio of the liquids' measured tensions to the calculated surface energies. On 18 pairs, changes were 1.21 J/m² off, against 1.36 for predicting none. All 18 were calculated to wet fully, though 13 were measured at over 90°, perhaps on oxidised faces. Each value is then twice the metal's surface energy, whatever the substrate. With one disputed pair, Cu on TiB₂, the method is no better than predicting no change. The height is unchecked. Those pairs are all on TiB₂, ZrB₂ and HfB₂, so the other borides are unchecked, as are films of Sb, Bi and compounds.", "properties": {"work of adhesion": {"bar": "missed, with an error in a change of 1.21 J/m² where at most 0.45 was allowed, and 55% of signs right where 80% were needed", "least_change_taken_as_resolved": "1.3 J/m²"}}}, "known_limit": "The work to part is the strained film's, while the metal's surface energy is the unstrained one. The contact angle, the cap on the work of adhesion and any interface energy therefore mix the two, and may be biased where the strain changes the film's area by over 5%, as it does in this cell. The size of that bias wasn't calculated.", "warnings": ["The film is perfectly ordered, and none of its elements is let gather at a face. Its contact angle is only formal."], "caution": "Some of these results are doubtful; see the notes after them.", "work_of_adhesion_J_per_m2": 2.81, "work_to_part_J_per_m2": 3.27, "work_to_part_before_sides_relax_J_per_m2": 4.0, "work_to_part_by_PET_MAD_J_per_m2": 2.84, "contact_angle_degrees": 0, "metal_surface_energy_J_per_m2": 1.41, "ceramic_surface_energy_mean_of_both_faces_J_per_m2": 3.65, "first_layer_above_highest_ceramic_atom_angstrom": 1.81, "first_layer_to_nearest_ceramic_atom": {"Au–B": {"least_angstrom": 2.23, "mean_angstrom": 2.62}, "Au–Ta": {"least_angstrom": 2.69, "mean_angstrom": 2.78}, "Cu–B": {"least_angstrom": 2.08, "mean_angstrom": 2.22}, "Cu–Ta": {"least_angstrom": 2.66, "mean_angstrom": 2.72}}, "in_the_top_angstrom_of_a_cell_of_the_bare_face": "2 B and 2 Ta", "area_angstrom2": 81.4, "film_principal_strains": [0.0292, 0.021], "angle_as_laid_between_film_shortest_in_plane_bond_and_face_shortest_repeat_degrees": 42.9, "k_mesh": [6, 2, 1], "crystals": ["TaB is indexed in Cmcm, with a = 3.272 Å, b = 8.666 Å, c = 3.150 Å, as DFT relaxed it. It started from the Crystallography Open Database's entry 2310099, which PET-MAD relaxed first.", "CuAu is indexed in P4/mmm, with a = 2.845 Å, c = 3.533 Å, as DFT relaxed it. It started from the Crystallography Open Database's entry 9004223, which PET-MAD relaxed first."], "structure_relaxed_by_PET_MAD": {"cell_angstrom": [[-4.632, 0.0, 0.0], [0.008, -17.57, 0.0], [0.0, 0.0, 26.912]], "elements": ["B", "B", "B", "B", "Ta", "Ta", "Ta", "Ta", "Ta", "Ta", "Ta", "Ta", "B", "B", "B", "B", "B", "B", "B", "B", "Ta", "Ta", "Ta", "Ta", "Ta", "Ta", "Ta", "Ta", "B", "B", "B", "B", "B", "B", "B", "B", "Ta", "Ta", "Ta", "Ta", "Ta", "Ta", "Ta", "Ta", "B", "B", "B", "B", "B", "B", "B", "B", "Ta", "Ta", "Ta", "Ta", "Ta", "Ta", "Ta", "Ta", "B", "B", "B", "B", "Cu", "Cu", "Cu", "Cu", "Cu", "Cu", "Au", "Au", "Au", "Au", "Au", "Au", "Cu", "Cu", "Cu", "Cu", "Cu", "Cu", "Au", "Au", "Au", "Au", "Au", "Au", "Cu", "Cu", "Cu", "Cu", "Cu", "Cu", "Au", "Au", "Au", "Au", "Au", "Au", "Cu", "Cu", "Cu", "Cu", "Cu", "Cu", "Au", "Au", "Au", "Au", "Au", "Au"], "positions_angstrom": [[-2.249, -9.247, 5.5], [-1.093, -4.854, 5.5], [-4.569, -0.462, 5.5], [-3.404, -13.64, 5.5], [-3.452, -11.3, 5.654], [-2.296, -6.908, 5.654], [-1.14, -2.515, 5.654], [-4.608, -15.693, 5.654], [-1.118, -13.025, 6.122], [-4.594, -8.632, 6.122], [-3.438, -4.24, 6.122], [-2.274, -17.417, 6.122], [-1.211, -10.647, 6.036], [-0.056, -6.254, 6.036], [-3.531, -1.862, 6.036], [-2.367, -15.04, 6.036], [-2.226, -11.541, 7.627], [-1.07, -7.149, 7.627], [-4.546, -2.756, 7.627], [-3.382, -15.934, 7.627], [-2.33, -9.162, 7.821], [-1.175, -4.769, 7.821], [-0.019, -0.377, 7.821], [-3.486, -13.555, 7.821], [-4.607, -10.916, 8.265], [-3.451, -6.524, 8.265], [-2.296, -2.131, 8.265], [-1.131, -15.309, 8.265], [-1.246, -12.93, 8.452], [-0.09, -8.538, 8.452], [-3.566, -4.145, 8.452], [-2.402, -17.323, 8.452], [-1.057, -9.421, 9.849], [-4.542, -5.027, 9.846], [-3.392, -0.632, 9.855], [-2.218, -13.818, 9.862], [-2.318, -11.446, 10.02], [-1.168, -7.046, 10.023], [-0.032, -2.651, 10.019], [-3.484, -15.832, 10.034], [-4.602, -13.196, 10.474], [-3.432, -8.798, 10.444], [-2.299, -4.401, 10.456], [-1.144, -0.01, 10.461], [-0.069, -10.814, 10.644], [-3.55, -6.418, 10.661], [-2.414, -2.017, 10.65], [-1.231, -15.205, 10.657], [-1.02, -11.686, 12.061], [-4.517, -7.303, 12.04], [-3.407, -2.901, 12.015], [-2.206, -16.097, 12.071], [-1.144, -9.329, 12.225], [-0.036, -4.938, 12.219], [-3.511, -0.546, 12.258], [-2.305, -13.734, 12.262], [-3.408, -11.089, 12.59], [-2.275, -6.674, 12.661], [-1.187, -2.262, 12.64], [0.005, -15.464, 12.663], [-0.022, -13.089, 12.817], [-3.47, -8.734, 12.724], [-2.43, -4.299, 12.756], [-1.175, -17.476, 12.783], [-3.724, -5.285, 14.858], [-4.475, -7.527, 14.141], [-5.554, -11.439, 14.217], [-5.359, -13.948, 14.778], [-4.674, -17.331, 14.631], [-3.689, -20.499, 14.119], [-6.647, -7.093, 15.318], [-7.443, -9.692, 14.843], [-7.751, -12.704, 14.854], [-7.184, -15.708, 14.651], [-6.906, -18.575, 14.945], [-5.998, -21.694, 14.744], [-6.837, -5.285, 17.076], [-7.15, -8.581, 17.225], [-7.078, -11.278, 16.973], [-7.014, -14.25, 16.967], [-6.959, -17.074, 17.062], [-6.838, -20.114, 16.997], [-4.468, -6.868, 17.001], [-4.81, -9.85, 16.851], [-4.736, -12.744, 17.053], [-4.66, -15.688, 16.807], [-4.548, -18.605, 16.948], [-4.456, -21.471, 17.005], [-4.138, -5.438, 19.196], [-4.136, -8.366, 19.196], [-4.135, -11.294, 19.196], [-4.134, -14.223, 19.196], [-4.132, -17.151, 19.196], [-4.131, -20.08, 19.196], [-6.453, -6.902, 19.196], [-6.452, -9.83, 19.196], [-6.45, -12.759, 19.196], [-6.449, -15.687, 19.196], [-6.448, -18.616, 19.196], [-6.446, -21.544, 19.196], [-5.96, -5.438, 21.412], [-5.959, -8.366, 21.412], [-5.957, -11.294, 21.412], [-5.956, -14.223, 21.412], [-5.955, -17.151, 21.412], [-5.953, -20.08, 21.412], [-3.644, -6.902, 21.412], [-3.642, -9.83, 21.412], [-3.641, -12.759, 21.412], [-3.64, -15.687, 21.412], [-3.638, -18.616, 21.412], [-3.637, -21.544, 21.412]]}, "structure_relaxed_by_DFT": {"cell_angstrom": [[-4.632, 0.0, 0.0], [0.008, -17.57, 0.0], [0.0, 0.0, 26.912]], "elements": ["B", "B", "B", "B", "Ta", "Ta", "Ta", "Ta", "Ta", "Ta", "Ta", "Ta", "B", "B", "B", "B", "B", "B", "B", "B", "Ta", "Ta", "Ta", "Ta", "Ta", "Ta", "Ta", "Ta", "B", "B", "B", "B", "B", "B", "B", "B", "Ta", "Ta", "Ta", "Ta", "Ta", "Ta", "Ta", "Ta", "B", "B", "B", "B", "B", "B", "B", "B", "Ta", "Ta", "Ta", "Ta", "Ta", "Ta", "Ta", "Ta", "B", "B", "B", "B", "Cu", "Cu", "Cu", "Cu", "Cu", "Cu", "Au", "Au", "Au", "Au", "Au", "Au", "Cu", "Cu", "Cu", "Cu", "Cu", "Cu", "Au", "Au", "Au", "Au", "Au", "Au", "Cu", "Cu", "Cu", "Cu", "Cu", "Cu", "Au", "Au", "Au", "Au", "Au", "Au", "Cu", "Cu", "Cu", "Cu", "Cu", "Cu", "Au", "Au", "Au", "Au", "Au", "Au"], "positions_angstrom": [[-2.249, -9.247, 5.5], [-1.093, -4.854, 5.5], [-4.569, -0.462, 5.5], [-3.404, -13.64, 5.5], [-3.452, -11.3, 5.654], [-2.296, -6.908, 5.654], [-1.14, -2.515, 5.654], [-4.608, -15.693, 5.654], [-1.118, -13.025, 6.122], [-4.594, -8.632, 6.122], [-3.438, -4.24, 6.122], [-2.274, -17.417, 6.122], [-1.211, -10.647, 6.036], [-0.056, -6.254, 6.036], [-3.531, -1.862, 6.036], [-2.367, -15.04, 6.036], [-2.226, -11.541, 7.627], [-1.07, -7.149, 7.627], [-4.546, -2.756, 7.627], [-3.382, -15.934, 7.627], [-2.33, -9.162, 7.821], [-1.175, -4.769, 7.821], [-0.019, -0.377, 7.821], [-3.486, -13.555, 7.821], [-4.607, -10.916, 8.265], [-3.451, -6.524, 8.265], [-2.296, -2.131, 8.265], [-1.131, -15.309, 8.265], [-1.246, -12.93, 8.452], [-0.09, -8.538, 8.452], [-3.566, -4.145, 8.452], [-2.402, -17.323, 8.452], [-1.059, -9.424, 9.833], [-4.552, -5.033, 9.837], [-3.4, -0.635, 9.847], [-2.223, -13.819, 9.849], [-2.33, -11.442, 10.015], [-1.184, -7.043, 10.023], [-0.048, -2.647, 10.021], [-3.501, -15.829, 10.037], [-4.608, -13.19, 10.472], [-3.439, -8.789, 10.448], [-2.315, -4.397, 10.461], [-1.155, -0.005, 10.463], [-0.08, -10.809, 10.639], [-3.567, -6.414, 10.66], [-2.425, -2.014, 10.646], [-1.243, -15.198, 10.65], [-1.024, -11.688, 12.049], [-4.532, -7.298, 12.053], [-3.426, -2.901, 12.02], [-2.23, -16.095, 12.081], [-1.149, -9.324, 12.192], [-0.057, -4.93, 12.192], [-3.528, -0.543, 12.226], [-2.314, -13.724, 12.232], [-3.416, -11.077, 12.584], [-2.291, -6.671, 12.659], [-1.207, -2.257, 12.64], [-0.01, -15.459, 12.653], [-0.039, -13.072, 12.825], [-3.487, -8.739, 12.74], [-2.463, -4.289, 12.766], [-1.199, -17.476, 12.794], [-3.786, -5.305, 14.768], [-4.485, -7.59, 14.159], [-5.56, -11.454, 14.196], [-5.393, -13.921, 14.73], [-4.712, -17.32, 14.592], [-3.726, -20.487, 14.124], [-6.637, -7.028, 15.315], [-7.289, -9.622, 14.765], [-7.769, -12.716, 14.807], [-7.2, -15.695, 14.59], [-6.97, -18.531, 14.903], [-6.047, -21.69, 14.727], [-6.864, -5.222, 17.014], [-7.273, -8.607, 17.143], [-7.164, -11.248, 16.913], [-7.033, -14.229, 16.894], [-6.994, -17.02, 16.986], [-6.827, -20.091, 16.911], [-4.46, -6.819, 16.937], [-4.931, -9.813, 16.579], [-4.764, -12.696, 16.972], [-4.68, -15.652, 16.708], [-4.567, -18.57, 16.87], [-4.447, -21.423, 16.913], [-4.118, -5.404, 19.086], [-4.117, -8.332, 19.086], [-4.115, -11.26, 19.086], [-4.114, -14.189, 19.086], [-4.112, -17.117, 19.086], [-4.111, -20.046, 19.086], [-6.433, -6.868, 19.086], [-6.432, -9.796, 19.086], [-6.43, -12.725, 19.086], [-6.429, -15.653, 19.086], [-6.428, -18.581, 19.086], [-6.426, -21.51, 19.086], [-5.94, -5.404, 21.302], [-5.939, -8.332, 21.302], [-5.938, -11.26, 21.302], [-5.936, -14.189, 21.302], [-5.935, -17.117, 21.302], [-5.933, -20.046, 21.302], [-3.624, -6.868, 21.302], [-3.622, -9.796, 21.302], [-3.621, -12.725, 21.302], [-3.62, -15.653, 21.302], [-3.618, -18.581, 21.302], [-3.617, -21.51, 21.302]]}, "work_of_adhesion_is_capped": "The calculated work to part is larger than the metal's own work of cohesion, so the work of adhesion is the latter. The work to part is the interface's, and a margin of under about 0.1 J/m² doesn't settle which would break first.", "notes_on_the_results": {"warnings": ["The first layer's atoms have moved sideways against one another by 0.7 Å in rms, so that layer has turned or rearranged under the rest of the film, and the results are for that structure. In PET-MAD this placing takes 2.84 J/m² to part, against a median of 2.79 for all 16."]}, "run_times": ["search of a film's placings with PET-MAD (112 atoms): 151 s on 16 vCPUs (AMD EPYC).", "r²SCAN+rVV10 relaxation of a slab, 5 runs (48 to 112 atoms): 62 to 1,005 s each on 16 vCPUs (AMD EPYC, Intel Xeon)."]}